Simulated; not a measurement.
{"material": "amorphous SiO₂/largely crystalline HfO₂ with an oxide layer of Ti, at 10.9×10¹⁴ cations/cm²", "family": "thinner and thicker dipole layers between amorphous silica and largely crystalline hafnia", "design": {"dopant": "Ti", "codopant": null, "share": 50, "cations": 12}, "added_cations_1e14_per_cm2": {"Ti": 10.88}, "method": "Learned potentials made this structure. NEP89 quenched the two films, and PET-MAD relaxed them, and then, with every mass set to 25 u, melted the middle of the stack at 5000 K, held it at 3200 K for 4.5 ps, cooled it to 1400 K in 9 ps and then to 100 K, and relaxed it. r²SCAN at 500 eV (PAW, Γ point, dipole correction) then relaxed it for up to 12 steps, towards 0.12 eV/Å. Atoms tagged 0 stayed where the potentials put them, and those tagged 2 moved as one body. The undoped stacks' and crystalline oxides' values were calculated beforehand in the DFT code, with the same PAW files. A threshold shift is the vacuum step of a blank, which is the same stack with a layer of HfO₂, less this stack's. The blank's layer has as many cations as this one. What HSE06 adds to the blank is taken from a blank with eight. No cell was tested for whether bonds still join the silica to the hafnia.", "check_against_measurements": "At this dose the method failed its check. With La, Al and Y, mean shifts from the blank were 0.37 V off, where predicting no shift gives 0.29, though the three came out in the measured order. From the stack with no layer, which wasn't the check's zero, they were 0.20 V off. The measured values were interpolated or scaled from other doses, and the other elements and quantities are unchecked at this one. Measured with Ti alone, in other stacks: about +0.25 V for 1 nm of its oxide (Maeng et al., Applied Physics Letters 96, 082905, 2010).", "limits": "There is no silicon channel, gate metal or fixed charge, and the layer was put at the interface by hand. The potentials have no explicit long-range electrostatics. PET-MAD's energies favour large dipoles more than r²SCAN's do, so it probably exaggerates differences between layers. The slab's free faces can set its gap. The melt's height is fixed by an assumed volume for each oxide, which the added thickness mostly repeats.", "note": "This is one small glass. Its step scatters from glass to glass by 0.6 to 1.2 V, depending on the layer, so only the mean of many is a prediction. A state's shares are as the DFT code divides it among the atoms, and another division would give other shares.", "zero_of_the_shifts": "The blank only adds HfO₂ to HfO₂, which should shift nothing, yet its vacuum step lies 0.41 ± 0.05 V from that of the stack with no layer, for an unknown cause. So the zero of these shifts is unsure by about that much, and those from the blank were mostly more negative than the measured ones. This layer's mean shift is negative from the blank and positive from the stack with no layer, so the calculation doesn't show which way it moves a threshold.", "threshold_shift_of_all_cells_V": {"mean": -0.198, "standard_error": 0.073, "cells": 126, "mean_from_the_stack_with_no_layer": 0.211}, "r2SCAN": {"vacuum_step_hafnia_less_silica_eV": -2.132, "slab_gap_eV": 2.654, "highest_filled_state_shares": {"Si": 0.03, "O": 0.95, "Hf": 0.0, "Ti": 0.02}, "lowest_empty_state_shares": {"Si": 0.0, "O": 0.19, "Hf": 0.02, "Ti": 0.78}, "threshold_shift_V": 1.086, "largest_force_left_eV_per_angstrom": 0.085, "dopants": {"Ti": {"effective_coordination_number": 4.64, "oxygen_bond_angstrom": 1.881, "share_of_its_oxygens_on_Si": 0.24, "share_of_its_oxygens_on_Hf": 0.53}}, "Si_O_Si_bridges": 43, "oxygens_on_one_Si": 10, "O_O_bonds": 0}, "structure_from_the_learned_potentials": {"cell_angstrom": [10.5, 10.5, 30.0], "elements": "Si O O Si Si Si Si O O Si Si O Si O O O O O O Si O O Si O O O O Si O Si O Si O O O O O O Si O O O Si O Si O Si Si O Si O Si Si O O Si O O O O O O O Si O Si O O O O O O O O O Hf Hf Hf O O O Hf O Hf O Hf O Hf Hf Hf O O O Hf O O Hf Hf O O Hf Hf O O O Hf O O Hf O O Hf O O O O O Hf Hf O O Hf O O Hf O O Hf Hf O O O O O O O O O O O Hf O O O O O O O O O O Ti O O Ti O O O Ti O Ti O O O Ti O Ti O O O Ti Ti Ti Ti Ti O O Ti O O", "tags": "000110000011010101110110011001011111011101001111100011011110010010101010121212222212222122112112112121211122111211212122112212222111211211211122111111111111111111111111111111111111", "positions_angstrom": [[0.76, 0.581, 5.843], [4.452, 4.374, 8.009], [8.65, 3.185, 6.732], [3.341, 3.493, 11.79], [10.015, 4.634, 10.466], [4.683, 7.5, 6.542], [5.706, 1.906, 5.935], [0.191, 9.733, 6.55], [2.17, 0.05, 5.19], [8.631, 1.666, 6.143], [7.045, 7.453, 10.856], [6.708, 6.228, 11.875], [9.533, 9.768, 7.692], [0.168, 4.331, 14.174], [4.379, 6.017, 5.93], [0.307, 3.611, 11.478], [1.183, 1.844, 6.768], [1.702, 0.117, 10.192], [8.604, 4.807, 11.182], [8.909, 8.924, 12.815], [5.341, 3.475, 5.671], [5.704, 10.284, 9.4], [5.674, 3.315, 13.534], [3.704, 10.429, 7.445], [3.813, 7.754, 7.898], [3.994, 10.284, 11.422], [0.383, 5.994, 10.378], [9.352, 4.511, 7.336], [2.787, 3.875, 6.032], [0.912, 3.477, 13.011], [4.206, 8.718, 5.552], [7.748, 5.136, 12.49], [9.98, 9.933, 9.229], [5.068, 4.485, 14.467], [8.185, 1.261, 14.232], [6.519, 0.306, 11.978], [7.197, 1.58, 5.393], [5.738, 8.373, 11.043], [3.118, 4.499, 8.935], [8.326, 8.368, 11.397], [8.646, 0.603, 7.385], [3.369, 4.458, 10.504], [1.56, 3.396, 6.98], [2.054, 3.38, 8.525], [2.644, 7.324, 8.915], [2.446, 4.048, 13.001], [1.284, 6.954, 11.328], [3.012, 0.839, 10.701], [1.464, 8.402, 8.709], [7.62, 7.162, 7.691], [9.89, 1.242, 5.15], [4.726, 0.668, 8.476], [5.534, 9.965, 11.006], [2.592, 2.076, 11.593], [8.622, 8.436, 7.688], [0.814, 9.342, 9.87], [7.243, 6.981, 9.297], [3.823, 1.529, 9.482], [4.868, 3.26, 12.145], [9.582, 4.357, 8.932], [0.354, 4.46, 6.7], [0.616, 8.452, 11.207], [4.675, 0.869, 5.216], [4.265, 4.461, 6.384], [10.012, 10.108, 13.218], [3.661, 10.243, 5.82], [2.343, 5.827, 8.434], [8.454, 5.859, 7.107], [2.741, 7.187, 10.564], [5.608, 1.663, 7.552], [7.148, 3.765, 13.084], [6.298, 7.531, 6.804], [10.059, 5.046, 21.082], [6.495, 1.597, 24.848], [7.592, 8.62, 20.575], [5.057, 1.596, 23.322], [10.041, 1.115, 14.818], [10.313, 5.091, 23.318], [6.17, 10.345, 23.035], [8.94, 5.09, 24.786], [3.644, 6.851, 22.843], [10.307, 1.595, 23.319], [5.275, 9.39, 14.015], [5.055, 8.597, 23.328], [3.642, 10.349, 22.84], [7.643, 10.344, 24.42], [8.902, 3.336, 22.835], [3.494, 6.807, 20.662], [7.645, 6.843, 24.42], [7.646, 3.34, 24.418], [3.546, 4.088, 16.609], [2.057, 3.116, 19.279], [3.684, 8.601, 24.8], [0.911, 5.099, 19.434], [7.507, 5.134, 21.022], [8.896, 6.846, 22.836], [3.529, 10.183, 20.743], [6.09, 8.568, 19.203], [1.243, 8.596, 24.847], [7.494, 1.67, 20.937], [2.393, 6.846, 24.425], [8.682, 3.275, 20.76], [6.178, 3.344, 23.027], [6.969, 10.492, 18.817], [2.261, 8.487, 20.818], [3.496, 3.446, 20.775], [0.929, 3.343, 23.027], [6.501, 5.092, 24.848], [8.554, 0.061, 20.691], [10.042, 1.625, 21.17], [5.489, 7.08, 15.026], [2.394, 3.343, 24.421], [6.015, 5.341, 17.212], [9.991, 8.698, 21.216], [0.922, 6.845, 23.034], [4.84, 8.634, 21.18], [0.92, 10.346, 23.034], [8.767, 6.837, 20.71], [2.39, 10.347, 24.424], [8.936, 8.596, 24.79], [0.678, 10.126, 15.562], [2.896, 10.23, 17.52], [3.686, 1.596, 24.796], [3.651, 3.342, 22.839], [6.144, 5.028, 19.494], [6.17, 6.846, 23.037], [1.249, 5.093, 24.847], [10.307, 8.596, 23.32], [5.062, 5.093, 23.323], [1.927, 1.554, 17.318], [7.578, 3.619, 19.004], [8.696, 4.876, 16.741], [8.892, 10.346, 22.833], [4.818, 5.016, 21.182], [4.235, 1.555, 21.085], [6.496, 8.595, 24.85], [4.623, 3.592, 19.081], [3.742, 9.338, 16.062], [1.243, 1.599, 24.849], [6.425, 8.09, 17.286], [0.705, 8.868, 19.589], [2.275, 5.115, 20.987], [3.689, 5.094, 24.792], [8.936, 1.59, 24.793], [8.584, 5.784, 13.685], [7.669, 6.55, 18.94], [1.192, 6.341, 12.807], [9.934, 1.894, 16.919], [10.334, 6.97, 19.361], [1.934, 0.215, 19.486], [8.23, 7.425, 15.775], [0.5, 1.631, 18.579], [5.065, 6.787, 19.384], [7.229, 2.312, 16.844], [1.758, 6.772, 17.033], [5.559, 1.88, 14.242], [2.439, 8.7, 13.676], [0.652, 7.261, 15.485], [6.618, 0.432, 13.842], [4.292, 9.623, 18.905], [0.774, 8.846, 14.306], [4.467, 1.324, 17.435], [3.216, 6.648, 15.915], [7.682, 9.137, 13.838], [3.403, 2.845, 17.775], [9.952, 0.032, 19.08], [4.688, 5.457, 15.887], [9.881, 7.816, 13.45], [0.902, 5.26, 17.384], [6.634, 10.316, 15.917], [6.322, 0.875, 17.339], [8.646, 3.264, 17.487], [10.329, 6.101, 14.154], [7.606, 6.357, 17.09], [6.736, 8.452, 15.4], [10.033, 3.252, 19.032], [1.583, 8.637, 17.743], [3.981, 8.347, 14.618], [2.43, 6.47, 18.914], [0.76, 2.002, 13.632]]}, "structure_after_r2SCAN": {"cell_angstrom": [10.5, 10.5, 30.0], "elements": "Si O O Si Si Si Si O O Si Si O Si O O O O O O Si O O Si O O O O Si O Si O Si O O O O O O Si O O O Si O Si O Si Si O Si O Si Si O O Si O O O O O O O Si O Si O O O O O O O O O Hf Hf Hf O O O Hf O Hf O Hf O Hf Hf Hf O O O Hf O O Hf Hf O O Hf Hf O O O Hf O O Hf O O Hf O O O O O Hf Hf O O Hf O O Hf O O Hf Hf O O O O O O O O O O O Hf O O O O O O O O O O Ti O O Ti O O O Ti O Ti O O O Ti O Ti O O O Ti Ti Ti Ti Ti O O Ti O O", "tags": "000110000011010101110110011001011111011101001111100011011110010010101010121212222212222122112112112121211122111211212122112212222111211211211122111111111111111111111111111111111111", "positions_angstrom": [[0.76, 0.581, 5.843], [4.452, 4.374, 8.009], [8.65, 3.185, 6.732], [3.377, 3.561, 11.799], [10.027, 4.67, 10.454], [4.683, 7.5, 6.542], [5.706, 1.906, 5.935], [0.191, 9.733, 6.55], [2.17, 0.05, 5.19], [8.631, 1.666, 6.143], [7.032, 7.478, 10.837], [6.757, 6.241, 11.851], [9.533, 9.768, 7.692], [0.155, 4.423, 14.114], [4.379, 6.017, 5.93], [0.427, 3.685, 11.415], [1.183, 1.844, 6.768], [1.632, 0.268, 10.199], [8.649, 4.721, 11.261], [8.795, 9.013, 12.806], [5.341, 3.475, 5.671], [5.695, 10.26, 9.382], [5.648, 3.429, 13.562], [3.704, 10.429, 7.445], [3.813, 7.754, 7.898], [3.921, 10.218, 11.344], [0.283, 6.105, 10.391], [9.352, 4.511, 7.336], [2.787, 3.875, 6.032], [0.932, 3.558, 12.981], [4.206, 8.718, 5.552], [7.773, 5.165, 12.519], [9.968, 9.952, 9.225], [5.029, 4.568, 14.521], [8.069, 1.359, 14.209], [6.42, 0.337, 11.947], [7.197, 1.58, 5.393], [5.699, 8.354, 11.048], [3.105, 4.517, 8.921], [8.268, 8.454, 11.371], [8.646, 0.603, 7.385], [3.33, 4.486, 10.491], [1.56, 3.396, 6.98], [2.054, 3.38, 8.525], [2.638, 7.349, 8.912], [2.473, 4.104, 13.018], [1.254, 7.035, 11.308], [3.006, 0.88, 10.696], [1.51, 8.49, 8.727], [7.62, 7.162, 7.691], [9.89, 1.242, 5.15], [4.726, 0.668, 8.476], [5.48, 9.942, 10.976], [2.727, 2.088, 11.683], [8.622, 8.436, 7.688], [0.828, 9.434, 9.866], [7.24, 6.983, 9.294], [3.841, 1.547, 9.485], [4.926, 3.477, 12.13], [9.582, 4.357, 8.932], [0.354, 4.46, 6.7], [0.641, 8.553, 11.208], [4.675, 0.869, 5.216], [4.265, 4.461, 6.384], [9.873, 10.222, 13.221], [3.661, 10.243, 5.82], [2.313, 5.849, 8.438], [8.454, 5.859, 7.107], [2.72, 7.2, 10.558], [5.608, 1.663, 7.552], [7.152, 3.848, 13.208], [6.298, 7.531, 6.804], [9.657, 5.216, 21.025], [6.046, 1.772, 24.799], [7.194, 8.788, 20.515], [4.608, 1.771, 23.273], [9.925, 1.267, 14.78], [9.863, 5.266, 23.269], [5.72, 10.52, 22.986], [8.491, 5.265, 24.737], [3.194, 7.026, 22.794], [9.858, 1.77, 23.27], [5.124, 9.503, 14.001], [4.605, 8.772, 23.279], [3.192, 10.524, 22.791], [7.193, 10.519, 24.371], [8.452, 3.511, 22.786], [3.125, 6.981, 20.622], [7.196, 7.018, 24.372], [7.196, 3.516, 24.369], [3.251, 4.225, 16.519], [1.703, 3.276, 19.2], [3.235, 8.776, 24.751], [0.538, 5.272, 19.387], [7.104, 5.302, 21.0], [8.446, 7.021, 22.787], [3.131, 10.356, 20.671], [5.709, 8.749, 19.134], [0.794, 8.771, 24.798], [7.094, 1.841, 20.862], [1.943, 7.021, 24.376], [8.293, 3.437, 20.708], [5.729, 3.519, 22.978], [6.61, 10.665, 18.75], [1.867, 8.663, 20.737], [3.104, 3.619, 20.71], [0.48, 3.518, 22.978], [6.052, 5.267, 24.799], [8.153, 0.23, 20.623], [9.626, 1.791, 21.143], [5.282, 7.202, 15.018], [1.945, 3.518, 24.372], [5.679, 5.497, 17.226], [9.593, 8.881, 21.156], [0.472, 7.02, 22.985], [4.426, 8.81, 21.138], [0.47, 10.522, 22.985], [8.394, 7.005, 20.659], [1.941, 10.522, 24.375], [8.487, 8.771, 24.742], [0.573, 10.287, 15.556], [2.537, 10.385, 17.407], [3.236, 1.771, 24.748], [3.201, 3.517, 22.79], [5.774, 5.193, 19.459], [5.721, 7.022, 22.988], [0.799, 5.268, 24.798], [9.857, 8.771, 23.271], [4.612, 5.268, 23.274], [1.614, 1.735, 17.236], [7.231, 3.804, 18.952], [8.354, 4.996, 16.693], [8.442, 10.521, 22.784], [4.411, 5.193, 21.134], [3.827, 1.729, 21.051], [6.047, 8.77, 24.801], [4.266, 3.749, 19.037], [3.537, 9.472, 16.052], [0.794, 1.774, 24.8], [6.146, 8.247, 17.254], [0.315, 9.058, 19.523], [1.872, 5.277, 20.948], [3.24, 5.27, 24.743], [8.486, 1.765, 24.744], [8.57, 5.879, 13.708], [7.344, 6.677, 18.909], [1.196, 6.441, 12.8], [9.642, 2.056, 16.858], [9.991, 7.139, 19.327], [1.563, 0.402, 19.394], [8.012, 7.56, 15.808], [0.175, 1.806, 18.507], [4.722, 6.964, 19.361], [6.892, 2.454, 16.799], [1.522, 6.911, 17.017], [5.437, 1.967, 14.194], [2.298, 8.862, 13.634], [0.496, 7.422, 15.436], [6.507, 0.53, 13.797], [3.92, 9.799, 18.845], [0.644, 8.996, 14.277], [4.138, 1.469, 17.348], [2.993, 6.784, 15.905], [7.557, 9.208, 13.818], [3.089, 2.992, 17.701], [9.581, 0.222, 19.027], [4.448, 5.575, 15.849], [9.814, 7.917, 13.384], [0.578, 5.438, 17.333], [6.482, 10.44, 15.861], [5.993, 1.002, 17.242], [8.307, 3.404, 17.447], [10.318, 6.201, 14.096], [7.301, 6.499, 17.069], [6.542, 8.588, 15.374], [9.683, 3.404, 18.984], [1.284, 8.766, 17.725], [3.808, 8.489, 14.604], [2.118, 6.594, 18.879], [0.701, 2.086, 13.599]]}, "run_times": ["melt and quench of 2 cells with the learned potential PET-MAD, 64 runs (180 atoms): 2,387 to 5,662 s each on 4 vCPUs (AMD EPYC, Intel Xeon).", "r²SCAN relaxation, 128 runs (180 atoms): 97 to 650 s each on 16 vCPUs (AMD EPYC, Intel Xeon).", "HSE06 single point, 4 runs (180 atoms): 464 to 600 s each on 16 vCPUs (AMD EPYC)."]}